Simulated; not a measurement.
{"formula": "ScPSe3S", "space_group": "P-1", "property": "point defect", "of": {"defect": "S on Se's site", "site": ["Se", "2i", 0.119, 0.5439, 0.787]}, "method": {"name": "r²SCAN+rVV10 supercell at one k-point, searched from several starting structures in PBEsol, corrected for its size, and set against HSE06's band edges", "program": "VASP 6.6.1, with our DFT code for the band edges and the permittivity, and pydefect 0.10.1 for the correction"}, "notes": ["Charges from +2 to −2 were calculated, in a supercell of 48 atoms whose images lie 10.5 Å apart. There, at one mean-value k-point, away from Γ, VASP relaxed 18 defect structures with PBEsol, and then, with r²SCAN+rVV10, the best at each charge that the defect held. A relaxation stops, often at its first step in the second functional, once it is predicted to gain under 4 meV more in the first or 8 meV in the second, and that gain is counted. One that runs out of steps may have up to 50 meV left. The size correction (after Kumagai and Oba) uses a static permittivity of 5.7 to 13.4 by axis. Of three sites it is on the one that is lowest at a charge of 0, by 0.04 and 0.05 eV in PBEsol. Its other charges were started only there, and on another site its levels may differ.", "An electron that might trap itself beside it wasn't sought. Only the nearest neighbours are listed, so longer bonds may be left out.", "The remaining notes are on the crystal's structure and ground state.", "The gap in r²SCAN+rVV10 is typically 20 to 30% too narrow, by our tests."], "caution": "Some of these results are doubtful; see the notes after them.", "values": {"host_band_gap_eV": 2.0, "stable_charges": [0], "transition_levels": [], "formation_energy_with_fermi_level_at_valence_band_top_eV": {"0": 0.01, "-2": 4.61}, "formation_energy_with_fermi_level_in_mid_gap_eV": 0.01, "growth_for_these_energies": {"favours_the_defect": "most", "chemical_potentials_from_elements_at_0_K_eV": {"S": -0.37, "Se": -0.01}, "in_equilibrium_with": ["solid ScPSe₄ (structure by analogy)", "solid P₂Se₇ (structure by analogy)", "solid P₂Se₃ (structure by analogy)", "solid Sc₂S₃ from the Materials Project"]}}, "structure": {"cell": {"a": 6.499, "b": 6.728, "c": 6.955, "alpha": 84.63, "beta": 89.45, "gamma": 78.54}, "sites": [["Sc", "2i", 0.2114, 0.1869, 0.0653], ["P", "2i", 0.3133, 0.7764, 0.8094], ["Se", "2i", 0.0642, 0.0531, 0.7401], ["Se", "2i", 0.119, 0.5439, 0.787], ["Se", "2i", 0.4127, 0.2636, 0.374], ["S", "2i", 0.4138, 0.7886, 0.0874]], "relaxed_in": "r²SCAN+rVV10", "starting_structure": "a calculated one from the Open Quantum Materials Database"}, "ground_state": {"method": "r²SCAN+rVV10", "program": "our DFT code", "energy_above_hull_meV_per_atom": 5, "magnetic_order": "none"}, "notes_on_the_results": {"notes": ["Aligned by the mean electrostatic potential, HSE06's valence-band top lies 0.27 eV below r²SCAN+rVV10's, and its conduction-band bottom 0.31 eV above r²SCAN+rVV10's, whose gap is 1.42 eV with the supercell's settings. Unless it is said below, a deep level stays put while those edges move, so its depth changes by that edge's shift.", "No negative state was found to be stable in the gap (though the crossing (0/−2) lies only 0.30 eV inside the conduction band).", "At a charge of 0, it has 1 P at 2.05 Å and 2 Sc at 2.65 to 2.79 Å, where Se had 1 P at 2.21 Å and 2 Sc at 2.78 to 2.91 Å, and lies 0.3 Å off the site. At a charge of +1 the defect has the localised hole. It is shared by two Se, which close from 3.34 to 3.19 Å and hold 27% and 23% of its orbital.", "At a charge of +2 it or the atoms near it can rearrange, but the best such structure that was found misses being stable by 0.61 eV where it comes nearest: it has 1 P at 2.07 Å and 2 Sc at 2.65 Å, where Se had 1 P at 2.21 Å and 2 Sc at 2.78 to 2.91 Å, and lies 0.3 Å off the site, and two S have formed a bond of 2.14 Å.", "These energies put the crystal 5 meV per atom above its competing phases of other formulas, which is within the functional's error, so it is taken as level with them, which narrows the chemical potentials' range or fixes them.", "These further numbers aren't settled. The distortion that traps the hole costs 0.43 eV, so that its light would peak at 1.50 eV.", "A hole traps itself beside it by 0.07 eV, and in the perfect crystal by 0.16 eV, so the defect hardly binds it, and the energy and levels at a charge of +1 aren't counted.", "These numbers aren't settled, and are only for information. With the Fermi level at the valence-band top, the formation energy came out at 0.54 eV at a charge of +2 and −0.06 eV at +1. A localised carrier's energy is from an orbital of the distorted cell without it, and moves with its band edge from r²SCAN to HSE06. Counted from the valence-band top, the runs put the level (+1/0) at 0.07 eV."], "on_the_method": {"known_error": "This sort of defect wasn't checked systematically, but donors' levels deeper than 0.1 eV were 0.4 eV from measured ones on average, and anion vacancies' 0.6 eV; formation energies were 0.5 eV off for Schottky and Frenkel pairs, nearly all in halides, and a like calculation of neutral oxygen vacancies was 0.8 eV off."}}, "run_times": {"this_property": ["Our DFT code, r²SCAN single point (12 atoms, 36 k-points): 13 s on 4 vCPUs (AMD EPYC).", "Our DFT code, r²SCAN single point (12 atoms, 144 k-points): 13 s on 16 vCPUs (AMD EPYC).", "Our DFT code, r²SCAN single point with band energies (12 atoms, 36 k-points, bands at 101 k-points): 11 s on 16 vCPUs (AMD EPYC).", "Our DFT code, r²SCAN single point with band energies (12 atoms, 36 k-points, bands at 22 k-points): 18 s on 4 vCPUs (AMD EPYC).", "Our DFT code, HSE06 single point with band energies (12 atoms, 60 k-points, bands at 2 k-points): 2.8 min on 32 vCPUs (Intel Xeon).", "Our DFT code, r²SCAN single point with band energies (12 atoms, 72 k-points, bands at 4 k-points): 15 s on 4 vCPUs (AMD EPYC).", "Our DFT code, r²SCAN DFPT Γ-point phonons, permittivity and Born charges with their ground state (12 atoms, 60 k-points, further k-points of its own for the field's response): 69 s on 16 vCPUs (AMD EPYC).", "pydefect, finite-size charge corrections, 20 runs: 2 to 4 s each on 4 vCPUs (AMD EPYC), summing to 46 s.", "Its runs, timed or not, include those on the perfect crystal, and any on an element, but not those behind its hull of competing phases."]}}